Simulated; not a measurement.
{"formula": "C20H28N6O6S2", "space_group": "P-1", "property": "relaxed structure and formation energy", "method": {"name": "r²SCAN+rVV10", "program": "dft", "known_error": "On molecular and organic crystals with hydrogen in our tests, none with a Hubbard U, it put 14 formation energies 0.1 eV per atom below their measured enthalpies, and made volumes 5% too small, on average. Its competing phases and elements may have used any of our builds. Put on one zero, their energies agreed within 0.13 meV per atom in nine of ten, but about one magnetic run in fifty ended in another state."}, "notes": ["The hull is built from a list of measured and predicted phases of these elements, in the same method. Most of those were relaxed by a learned potential and then loosely by DFT, which in a few left the potential's cell as it was.", "The formation energy leaves out zero-point energy, which matters with so much hydrogen, and in our tests those of compounds rich in N–H bonds lay 0.06 to 0.19 eV per atom below their measured enthalpies.", "The cohesive energy is relative to free atoms, and not to free molecules.", "An organic compound can lie far above the hull and still keep, since its bonds change only over high barriers.", "The groups are judged by their atoms' distances, and leave out bonds to metals.", "A label such as C1 counts that element's sites, in the structure's order.", "The formation energy is relative to graphite, H₂ molecules, O₂ molecules, N₂ molecules and orthorhombic S₈.", "Our list of phases has no other structure of this formula, so none was compared.", "In a crystal of molecules, the gap in r²SCAN+rVV10 was typically 35 to 45% narrower than by G₀W₀ in our tests."], "values": {"formation_energy_eV_per_atom": -0.329, "energy_above_hull_meV_per_atom": 130, "cohesive_energy_eV_per_atom": 4.71, "band_gap_eV": 3.12, "gap_is_direct": true, "least_direct_gap_eV": 3.12, "density_g_per_cm3": 1.46, "volume_Å3_per_atom": 9.38, "magnetic_order": "none", "covalent_groups_of_non_metals_per_formula_unit": {"CH6N3": 2, "C10H6O6S2": 1, "C8H10": 1}, "dimensions_of_bonding": 0, "is_polar": false, "nearest_neighbours_Å": {"H–N": 1.02, "C–H": 1.08, "C–N": 1.33, "C–C": 1.37, "O–S": 1.46}, "neighbours": {"C1": "3 N at 1.33 Å", "C2, C4, C5, C6 and C9": "1 H at 1.08 to 1.09 Å and 2 C at 1.37 to 1.41 Å (C–C–C 119 to 121°)", "C3": "3 H (2 at 1.09 and 1 at 1.10 Å) and 1 C at 1.50 Å", "C7 and C8": "3 C at 1.40 to 1.50 Å", "C10": "2 C at 1.37 and 1.41 Å (122° apart) and 1 S at 1.77 Å", "H1, H2, H8, H9, H11 and H12": "1 N at 1.02 Å, facing 1 O at 1.87 to 1.92 Å (N–H···O 166 to 175°)", "H3, H4, H5, H6, H7, H10, H13 and H14": "1 C at 1.08 to 1.10 Å", "O1, O2 and O3": "1 S at 1.46 to 1.47 Å", "N1, N2 and N3": "2 H at 1.02 Å (118 to 120° apart) and 1 C at 1.33 Å", "S": "3 O (2 at 1.46 and 1 at 1.47 Å) and 1 C at 1.77 Å"}, "lowest_mixture_of_other_formulas": [{"formula": "(NH4)2CO3·H2O", "space_group": "Pnma", "share_of_atoms": 0.366, "formation_energy_eV_per_atom": -0.855, "structure_is_from": "OQMD"}, {"formula": "C", "share_of_atoms": 0.301}, {"formula": "(NH4)2S", "space_group": "Fm-3m", "share_of_atoms": 0.281, "formation_energy_eV_per_atom": -0.377, "structure_is_from": "OQMD"}, {"formula": "H2O", "space_group": "R-3", "share_of_atoms": 0.032, "formation_energy_eV_per_atom": -1.067, "structure_is_from": "the Materials Project"}, {"formula": "(NH4)2S5", "space_group": "P2_1/c", "share_of_atoms": 0.02, "formation_energy_eV_per_atom": -0.3, "structure_is_from": "the Materials Project"}], "energy_above_that_mixture_meV_per_atom": 130}, "structure": {"cell": {"a": 7.174, "b": 7.343, "c": 12.909, "alpha": 89.42, "beta": 76.32, "gamma": 62.42}, "sites": [["C", "2i", 0.0322, 0.2475, 0.3933], ["C", "2i", 0.2381, 0.5619, 0.9675], ["C", "2i", 0.283, 0.0388, 0.8299], ["C", "2i", 0.2898, 0.0285, 0.0249], ["C", "2i", 0.3012, 0.5332, 0.8576], ["C", "2i", 0.3276, 0.56, 0.1406], ["C", "2i", 0.3898, 0.5298, 0.0275], ["C", "2i", 0.3943, 0.0182, 0.9175], ["C", "2i", 0.3929, 0.0109, 0.1059], ["C", "2i", 0.4786, 0.5317, 0.196], ["H", "2i", -0.011, 0.4652, 0.6062], ["H", "2i", -0.006, 1.0172, 0.6135], ["H", "2i", 0.07, 0.6104, 1.01], ["H", "2i", 0.1189, 0.0583, 0.8617], ["H", "2i", 0.1248, 0.0493, 0.0455], ["H", "2i", 0.1595, 0.6096, 0.1835], ["H", "2i", 0.1843, 0.5574, 0.8118], ["H", "2i", 0.2283, 0.4709, 0.6084], ["H", "2i", 0.2288, 0.7862, 0.6162], ["H", "2i", 0.2719, 0.1712, 0.7868], ["H", "2i", 0.3208, -0.0041, 0.3938], ["H", "2i", 0.3187, 0.2344, 0.4], ["H", "2i", 0.3074, 0.0182, 0.1885], ["H", "2i", 0.3734, 0.9021, 0.7706], ["O", "2i", 0.1584, 0.6922, 0.3679], ["O", "2i", 0.483, 0.3793, 0.3789], ["O", "2i", 0.4938, 0.7047, 0.3651], ["N", "2i", 0.0685, 0.5485, 0.6089], ["N", "2i", 0.0695, 0.8615, 0.6154], ["N", "2i", 0.2354, 0.153, 0.4035], ["S", "2i", 0.3967, 0.581, 0.3376]], "relaxed_in": "r²SCAN+rVV10", "before_relaxation": {"source": "a measured one from the Crystallography Open Database", "space_group": "P-1", "cell": {"a": 7.261, "b": 7.408, "c": 13.154, "alpha": 89.19, "beta": 77.19, "gamma": 62.19}, "sites": [["C", "2i", 0.0201, 0.2481, 0.3935], ["C", "2i", 0.2462, 0.5557, 0.9627], ["C", "2i", 0.2827, 0.0383, 0.832], ["C", "2i", 0.2935, 0.0275, 0.0232], ["C", "2i", 0.3111, 0.5259, 0.8557], ["C", "2i", 0.3267, 0.5585, 0.1362], ["C", "2i", 0.3911, 0.5282, 0.0251], ["C", "2i", 0.3943, 0.0179, 0.9182], ["C", "2i", 0.3964, 0.011, 0.1031], ["C", "2i", 0.4705, 0.5351, 0.1938], ["H", "2i", 0.0103, 0.4791, 0.605], ["H", "2i", 0.0163, 0.9919, 0.6106], ["H", "2i", 0.1006, 0.5957, 0.9959], ["H", "2i", 0.1388, 0.0549, 0.8619], ["H", "2i", 0.1513, 0.0457, 0.0405], ["H", "2i", 0.1826, 0.5953, 0.1708], ["H", "2i", 0.2117, 0.5456, 0.8149], ["H", "2i", 0.2144, 0.4851, 0.6115], ["H", "2i", 0.2183, 0.7939, 0.6138], ["H", "2i", 0.2709, 0.1585, 0.7959], ["H", "2i", 0.2919, 0.0186, 0.3983], ["H", "2i", 0.2926, 0.2239, 0.401], ["H", "2i", 0.3224, 0.0196, 0.1736], ["H", "2i", 0.3654, 0.9148, 0.7819], ["O", "2i", 0.1527, 0.6893, 0.3591], ["O", "2i", 0.4726, 0.3787, 0.3722], ["O", "2i", 0.4807, 0.7019, 0.3626], ["N", "2i", 0.0794, 0.5491, 0.6078], ["N", "2i", 0.083, 0.8577, 0.6108], ["N", "2i", 0.2246, 0.1528, 0.3981], ["S", "2i", 0.3872, 0.5801, 0.3326]]}}, "measured": ["Measured at 173 K: a = 7.261 Å, b = 7.408 Å, c = 13.154 Å, α = 89.19°, β = 77.19° and γ = 62.19° (Journal of the American Chemical Society, 2001; COD 4115505). The relaxed volume is 4.2% smaller. In the measured cell, the relaxed fractional coordinates put every atom but H within 0.14 Å of its measured place, and every H within 0.24 Å. A measured place of H is often rough, above all where it was found with X-rays, which hardly see H and put it too near the atom that it is bonded to."], "notes_on_the_results": {"notes": ["DFT reaches this structure both by itself and after a learned potential has taken the relaxation's first steps. No distortion of lower symmetry was looked for, except any that an order of spins or orbitals brings, so the crystal may be unstable against one.", "The strongest bonds, judged by their lengths, form separate C₁₀H₆O₆S₂, C₈H₁₀ and CH₆N₃ groups, and the shortest contact between those is H–O at 1.87 Å. Between atoms other than H it is O–N at 2.88 Å.", "No moments survive from a start with parallel spins.", "The band gap is direct, at the zone-boundary point k = (0, 0.5, −0.5). The valence bands are as high at the zone-boundary point k = (0, 0.5, 0), to within 0.01 eV. The conduction bands are as low at a point near k = (0.27, 0.41, 0.49), to within 0.01 eV. Here k is in the reciprocal axes of the conventional cell."]}, "run_times": {"relaxation_and_ground_state": ["The learned potential PET-MAD, first guess at the structure, which DFT may not use (62 atoms): 29 s on 4 vCPUs (AMD EPYC).", "r²SCAN+rVV10 single point, 2 runs (62 atoms, 18 k-points, spin-polarised): 8 to 12 s each on 16 vCPUs (AMD EPYC).", "r²SCAN+rVV10 relaxation, 3 runs (62 atoms): from 22 s (12 k-points, 11 steps) to 43 s (80 k-points, 2 steps) on 16 vCPUs, summing to 95 s.", "r²SCAN+rVV10 single point with band energies, 2 runs (62 atoms, 18 k-points): 19 s (bands at 37 k-points) and 23 s (bands at 89 k-points) on 16 vCPUs (AMD EPYC).", "Together these used 44 vCPU-minutes."]}}